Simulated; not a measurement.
{"material": "amorphous Al₆₂Ti₃₈ oxide", "family": "amorphous high-κ oxides", "design": {"base": "Al", "second": "Ti", "second_percent": 38, "third": null, "third_percent": 0, "fourth": null, "fourth_percent": 0, "nitrogen": 0}, "nominal_atomic_percent": {"Al": 23.05, "O": 62.83, "Ti": 14.13}, "method": "One cell of this glass, which learned potentials quenched from the melt and DFT then relaxed. One cell's values scatter about the glass's. Springs kept the hot anions from pairing. So fast a quench leaves more disorder than a real glass has, and the composition may really crystallise or unmix. VASP then calculated the cells in r²SCAN+rVV10 at one k-point, without spin. A learned potential proposes how the ions follow a strain or a field, and directions in which it slides are pinned. That can leave one cell's modulus a fifth too high. The moduli are Voigt's averages, an upper bound. Neighbours are counted within 1.32 times the cation's usual distance to its three nearest anions, and their means are over the cations. The mean bond length averages each kind of bond's median. The formation energy is from the elements' crystals and molecules, with no correction. The electrons' responses are plain r²SCAN's. The spectrum is of independent electrons on a finer mesh, with the empty bands raised by HSE06's shift. Tauc's line is fitted where α is 30,000 to 200,000 per cm, and no gap is given where it ends well below the cells' lowest transitions. The index is at 633 nm, from ε∞ in a finite field, with that spectrum's dispersion.", "check_against_measurements": {"summary": "Against measurements on dense films and bulk glasses of oxides and oxynitrides, this method's mean error, and its root-mean-square error in a change, were: density 1% low and 5% (45 cases); Young's modulus 18% low and 21% (29 cases); index 1% high and 3% (34 cases); dielectric constant κ 3% low and 37% (76 cases); Tauc gap 13% low and 23% (31 cases, and 1 with no value). Over amorphous materials of all sorts, they were 1% high and 2% for 50 bond lengths, and 1% high and 13% for 53 coordination numbers. No formation energy or thermal conductivity was compared.", "properties": {"density": {"bar": "met", "least_change_taken_as_resolved": "12%"}, "Young's modulus": {"bar": "missed, with an error in a change of 21% (23% among films), against a bar of 11% and 64% for predicting no change", "least_change_taken_as_resolved": "26%"}, "refractive index": {"bar": "missed, with an error in a change of 4.1% among films, against a bar of 3.5% and 19% for predicting no change", "least_change_taken_as_resolved": "7%"}, "dielectric constant κ": {"bar": "missed, with an error in a change of 37% (45% among films), against a bar of 15% and 90% for predicting no change", "least_change_taken_as_resolved": "57%"}, "Tauc gap": {"bar": "missed, with an error in a change of 23%, against a bar of 9% and 39% for predicting no change", "least_change_taken_as_resolved": "26%"}, "mean bond length": {"bar": "missed, with an error in a change of 2.7% among films, against a bar of 2% and 22% for predicting no change", "least_change_taken_as_resolved": "4%"}, "mean coordination number": {"bar": "missed, with an error in a change of 13% (15% among films), against a bar of 10% and 69% for predicting no change", "least_change_taken_as_resolved": "17%"}}}, "atoms_in_the_cell": {"Al": 22, "O": 61, "Ti": 14}, "density_g_per_cm3": 3.58, "youngs_modulus_gpa": 149.225, "mean_coordination": 5.0, "mean_bond_length_angstrom": 1.873, "formation_energy_ev_per_atom": -3.263, "static_dielectric_constant": 14.47, "refractive_index": 2.0, "tauc_gap_ev": 4.174, "bulk_modulus_gpa": 132.284, "shear_modulus_gpa": 56.87, "electronic_dielectric_constant": 3.847, "hse06_gap_between_levels_at_gamma_ev": 4.127, "failures": [], "structure_from_the_learned_potential": {"cubic_cell_side_angstrom": 10.12, "positions_angstrom": {"Al": [[1.614, 8.377, 4.621], [3.671, 1.902, 4.099], [2.372, 7.784, 0.262], [4.869, 9.681, 5.648], [5.074, 2.035, 8.911], [4.113, 3.334, 1.382], [1.399, 3.675, 2.584], [6.192, 4.18, 3.274], [7.781, 0.514, 9.23], [9.172, 6.436, 3.571], [9.251, 5.063, 0.806], [2.142, 5.028, 10.044], [3.457, 0.15, 10.056], [5.929, 1.167, 1.827], [9.109, 7.853, 0.715], [9.702, 9.116, 7.829], [7.685, 3.59, 8.643], [1.803, 5.795, 5.144], [3.466, 6.064, 2.699], [6.3, 6.472, 1.463], [0.836, 1.459, 9.154], [7.79, 9.222, 3.181]], "O": [[7.453, 0.917, 0.886], [6.936, 2.645, 2.52], [1.401, 2.403, 7.782], [3.256, 4.771, 5.769], [3.931, 0.104, 4.246], [4.66, 3.165, 7.402], [1.185, 9.964, 5.556], [7.876, 7.63, 4.058], [3.332, 9.144, 1.455], [4.997, 7.133, 2.418], [3.063, 4.537, 8.639], [6.366, 9.38, 8.833], [3.54, 1.143, 8.497], [9.847, 3.801, 2.023], [3.008, 1.982, 5.852], [8.827, 6.452, 9.515], [2.262, 7.336, 6.027], [0.779, 8.4, 0.579], [4.63, 4.64, 2.464], [7.222, 5.351, 2.415], [1.875, 2.262, 3.598], [9.533, 6.466, 1.85], [2.987, 7.608, 3.631], [7.519, 2.99, 6.008], [1.812, 6.733, 8.825], [8.05, 3.861, 0.219], [9.901, 7.483, 7.29], [8.557, 0.201, 4.398], [0.475, 4.797, 9.771], [4.333, 1.937, 2.416], [1.289, 9.592, 3.249], [4.991, 3.542, 9.991], [9.333, 1.609, 9.735], [2.804, 6.269, 1.031], [5.736, 6.264, 9.884], [8.59, 0.303, 7.341], [8.726, 8.969, 9.33], [6.116, 9.749, 2.787], [9.078, 9.124, 2.002], [2.416, 3.668, 1.115], [7.275, 7.791, 0.881], [4.983, 0.977, 0.288], [7.167, 7.349, 7.115], [1.802, 0.882, 0.424], [9.857, 1.344, 2.423], [5.393, 8.136, 5.035], [6.197, 0.605, 5.963], [6.16, 5.243, 4.957], [3.591, 9.379, 6.791], [6.865, 2.001, 8.584], [1.027, 10.036, 8.19], [6.503, 4.668, 7.824], [0.891, 4.854, 6.42], [9.811, 2.218, 5.403], [4.506, 6.549, 7.61], [8.908, 5.037, 4.656], [0.506, 7.006, 4.398], [2.079, 5.075, 3.465], [8.994, 4.362, 7.721], [5.16, 2.961, 4.551], [3.345, 8.672, 9.228]], "Ti": [[0.007, 5.975, 8.208], [0.654, 9.955, 1.644], [6.697, 7.005, 5.442], [5.817, 3.731, 6.041], [2.747, 3.62, 7.0], [8.523, 2.388, 1.398], [7.888, 1.09, 5.872], [6.988, 7.794, 9.023], [4.315, 8.796, 2.933], [3.128, 7.638, 7.618], [9.38, 3.953, 5.942], [0.463, 1.059, 4.212], [4.976, 5.076, 8.713], [2.355, 0.701, 7.009]]}}, "structure_relaxed_by_dft": {"cubic_cell_side_angstrom": 10.128, "positions_angstrom": {"Al": [[1.616, 8.387, 4.61], [3.681, 1.901, 4.105], [2.377, 7.8, 0.258], [4.875, 9.67, 5.642], [5.077, 2.041, 8.926], [4.115, 3.335, 1.385], [1.402, 3.681, 2.589], [6.184, 4.178, 3.292], [7.788, 0.522, 9.235], [9.175, 6.43, 3.583], [9.253, 5.077, 0.803], [2.148, 5.037, 10.05], [3.465, 0.158, 10.061], [5.942, 1.169, 1.831], [9.115, 7.861, 0.722], [9.705, 9.121, 7.851], [7.68, 3.604, 8.662], [1.786, 5.806, 5.15], [3.459, 6.074, 2.698], [6.304, 6.472, 1.47], [0.839, 1.472, 9.154], [7.801, 9.228, 3.198]], "O": [[7.459, 0.937, 0.879], [6.955, 2.641, 2.543], [1.394, 2.409, 7.776], [3.23, 4.776, 5.782], [3.939, 0.101, 4.243], [4.664, 3.166, 7.415], [1.217, 9.972, 5.546], [7.883, 7.631, 4.07], [3.334, 9.147, 1.442], [4.994, 7.139, 2.412], [3.071, 4.543, 8.649], [6.389, 9.39, 8.845], [3.543, 1.154, 8.503], [9.862, 3.812, 2.012], [3.021, 1.976, 5.862], [8.823, 6.458, 9.524], [2.269, 7.349, 6.022], [0.774, 8.401, 0.58], [4.613, 4.639, 2.481], [7.208, 5.351, 2.433], [1.895, 2.271, 3.6], [9.527, 6.475, 1.858], [2.993, 7.62, 3.63], [7.542, 2.981, 6.004], [1.814, 6.744, 8.822], [8.052, 3.867, 0.227], [9.901, 7.491, 7.3], [8.577, 0.206, 4.403], [0.473, 4.826, 9.774], [4.351, 1.941, 2.42], [1.27, 9.592, 3.236], [5.001, 3.545, 10.005], [9.343, 1.612, 9.741], [2.81, 6.281, 1.023], [5.735, 6.256, 9.904], [8.599, 0.3, 7.347], [8.737, 8.986, 9.351], [6.13, 9.75, 2.787], [9.076, 9.144, 2.0], [2.417, 3.679, 1.115], [7.28, 7.793, 0.882], [4.994, 0.977, 0.289], [7.165, 7.345, 7.126], [1.802, 0.878, 0.413], [9.877, 1.358, 2.424], [5.391, 8.126, 5.03], [6.204, 0.59, 5.951], [6.182, 5.232, 4.979], [3.603, 9.391, 6.793], [6.869, 2.01, 8.584], [1.023, 10.054, 8.192], [6.504, 4.669, 7.828], [0.872, 4.877, 6.44], [9.854, 2.225, 5.4], [4.501, 6.555, 7.618], [8.94, 5.011, 4.645], [0.5, 7.018, 4.401], [2.065, 5.089, 3.468], [8.994, 4.358, 7.738], [5.155, 2.975, 4.561], [3.341, 8.692, 9.22]], "Ti": [[0.006, 5.965, 8.205], [0.638, 9.972, 1.624], [6.702, 7.006, 5.452], [5.835, 3.72, 6.06], [2.755, 3.608, 7.009], [8.536, 2.393, 1.408], [7.894, 1.085, 5.875], [6.998, 7.795, 9.045], [4.324, 8.802, 2.925], [3.116, 7.644, 7.622], [9.392, 3.94, 5.957], [0.479, 1.055, 4.208], [4.973, 5.084, 8.719], [2.365, 0.685, 7.009]]}}, "run_times": ["melt and quench on the learned potential PET-MAD-S 1.6, 6 runs (97 to 102 atoms): 4,388 to 8,433 s each on 4 vCPUs (AMD EPYC).", "r²SCAN+rVV10 relaxation in VASP, 6 runs (97 to 102 atoms): 539 to 3,063 s each on 16 vCPUs (AMD EPYC, Intel Xeon).", "r²SCAN response to a field in VASP, 4 runs (97 to 102 atoms): 695 to 1,581 s each on 16 vCPUs (AMD EPYC, Intel Xeon).", "r²SCAN+rVV10 force constants in VASP, 4 runs (97 to 102 atoms): 549 to 1,720 s each on 16 vCPUs (AMD EPYC, Intel Xeon).", "r²SCAN+rVV10 elastic constants in VASP, 6 runs (97 to 102 atoms): 655 to 1,720 s each on 16 vCPUs (AMD EPYC, Intel Xeon).", "HSE06 levels in VASP, 4 runs (97 to 102 atoms): 149 to 218 s each on 16 vCPUs (AMD EPYC, Intel Xeon).", "r²SCAN optical spectrum in VASP, 4 runs (97 to 102 atoms): 309 to 739 s each on 16 vCPUs (AMD EPYC, Intel Xeon)."]}